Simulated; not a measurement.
{"formula": "Ni2Zn3", "space_group": "P4/mmm", "property": "optical response and colour of a metal", "method": {"name": "r²SCAN", "program": "dft", "known_error": "In our tests on 21 metals, its reflectance near 633 nm missed the measured one by 4 percentage points in the median, but by 19 to 28 in copper, TiN and AuAl₂, and in an earlier test by 38 in VN."}, "notes": ["The spectrum is that of independent particles, without local fields or spin–orbit coupling. The free electrons' damping isn't calculated, but taken as 0.1 eV. The transitions between bands are smeared by 0.1 eV, and their lifetimes, which would smooth peaks and dips, are left out.", "A reflectance is a flat surface's at normal incidence, and the colour is that of its mirror reflection in daylight. They and ε are means over polarisations. The film is free-standing and has that mean ε, and the sunlight is AM1.5G. The sphere is far smaller than the wavelength, and a value for a range is a mean over photon energy.", "The lowest plasmon is taken as the first energy at which ε₁ rises through zero with an ε₂ under 2, or under 5 if that zero is sharp. The strongest peak of energy loss can lie far higher. Over 8 eV ε₁ often grazes zero, so the plasmon can be many eV wide, and another zero could have counted. Its energy hasn't been tested against measurement."], "caution": "The crystal's structure or ground state is in some doubt; see the notes after the results.", "values": {"unscreened_plasma_energy_of_free_electrons_eV": 5.69, "least_unscreened_plasma_energy_over_polarisations_eV": 5.11, "polarisation_of_plasmon_and_onset": "across c", "lowest_plasmon_eV": 13.71, "interband_onset_eV": null, "reflectance_percent": {"450 nm": 46, "550 nm": 60, "633 nm": 63, "650 nm": 64}, "permittivity_at_633_nm": {"ε1": -8.7, "ε2": 15}, "interband_ε2": {"0.5 eV": 56, "0.75 eV": 46, "1 eV": 38, "1.25 eV": 26, "1.5 eV": 19, "2 eV": 14, "3 eV": 8.8, "5 eV": 7.5}, "plasmonic_quality_−ε1/ε2_at_633_nm": 0.58, "colour_CIELAB": {"L*": 81, "a*": -1, "b*": 14, "C*": 14}, "sunlight_absorbed_by_an_opaque_piece_percent": 34, "daylight_through_a_10_nm_film_percent": 33, "width_of_hyperbolic_range_eV": 0.0, "absorption_of_a_small_sphere_in_water_um2_per_um3": {"400 to 700 nm": 23, "700 to 1350 nm": 4.6}, "mean_interband_ε2_from_800_to_2500_nm": 36}, "structure": {"cell": {"a": 2.875, "c": 14.571}, "sites": [["Ni", "2g", 0, 0, 0.2116], ["Ni", "2g", 0, 0, 0.4042], ["Zn", "1a", 0, 0, 0], ["Zn", "1d", 0.5, 0.5, 0.5], ["Zn", "2h", 0.5, 0.5, 0.1151], ["Zn", "2h", 0.5, 0.5, 0.3075]], "relaxed_in": "r²SCAN", "starting_structure": "a calculated one from the Alexandria database"}, "ground_state": {"method": "r²SCAN", "program": "dft", "energy_above_hull_meV_per_atom": 39, "magnetic_order": "none"}, "notes_on_the_results": {"notes": ["The free electrons' plasma energy is 5.69 eV (6.0 across c and 5.1 along c). The plasmon is given for light polarised across c, where the crystal conducts best. That polarisation's ε₁ first rises through zero at 3.07 eV, but with an ε₂ of 8.6 that is too damped to count as a plasmon. The lowest zero that is sharp, or has little loss, is the plasmon at 13.71 eV.", "Up to 8 eV, the mean ε₂ of the transitions between bands has a local peak of 16 at 3.7 eV. For light polarised across c, the ε₂ of the transitions between bands is already over 1 at 0.3 eV, the lowest energy that is looked at, so no onset is given. A clear window, in which it stays under 1 just above the plasmon, is looked for only where the plasmon lies under 5 eV.", "At 633 nm, depending on the polarisation, it reflects 61% across c and 67% along c, a contrast of 6 points.", "Between 0.5 and 5 eV, a small sphere of it in water absorbs with its most prominent peak at 2.91 eV, where its cross-section for each volume is 32 μm² per μm³ and ε is −1.1 + 9.0i for the polarisation that absorbs most. By 5 eV that cross-section has risen further, to 71. The sphere's plasmon needs ε₁ near −3.5 and a small ε₂.", "From 3.59 eV to 3.84 eV, ε₁ is negative for one polarisation and positive for another, and that is the widest of several such stretches. But to count as hyperbolic it has to be larger in size than ε₂ in both, and no such range is 0.05 eV wide. Within that stretch it comes nearest at 3.68 eV, where ε is 3.8 + 14i across c and −5.7 + 20i along c.", "The remaining notes are on the crystal's structure and ground state.", "Started from a learned potential's guess instead, DFT relaxes the crystal into another form, with space group P4/mmm and 12.09 Å³ per atom, which is 6 meV per atom lower, and which the energy above the hull doesn't count."]}, "run_times": {"this_property": ["r²SCAN single point with independent-particle optics (10 atoms, 484 k-points, 242-point k-mesh for the optics, 136 bands, k·p interpolation between the k-points): 2.0 min on 4 vCPUs (Intel Xeon)."]}}